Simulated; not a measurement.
{"series": "Core levels after adsorption of SiMe3(NMe2) on monoclinic HfO₂(001)", "what_changes": "how the surface is ended", "about": "These values are gathered from the members' own records, and the series may have further members that aren't given here. A pair of members is compared in the methods that have both. The methods disagree on it if two put it in opposite orders, each by more than any stated margin, and it's otherwise too close to tell if one is within that margin. Signs are counted likewise. A percentage is null where the mean size is within the margin. Agreement between methods doesn't show that they're right.", "quantities": [{"quantity": "Si 2p3/2 binding energy from the clean face's vacuum level, in eV", "methods_and_checks": ["Plane-wave PAW DFT in VASP 6.6.1, as the difference of total energies with and without a core hole, corrected on a surface for the hole's periodic images. Each functional takes the same structure, which r²SCAN+rVV10 in our DFT code relaxed, mostly from a learned potential's proposal. Each element's binding energies are tied to one measured line, so the functionals' agreement on their size shows little, and it's their changes between members that test them. The runs have a frozen core, and on our test molecules r²SCAN's 2p shifts of Al, Si, P and S were on average 6 to 7% larger than all-electron PySCF's, by up to 0.6 eV, and some metals' were off by as large a share or more. A small shift whose initial- and final-state parts nearly cancel can be off by a larger one. A member with unlike atoms of an element gives the sort that its note names. Unless the quantity names an element, that atom can be of another element from one member to the next, as the one that binds comes first. Outside metals each face has its own zero, its vacuum level, so a change of binding energy between faces includes that of their potentials, and spectra wouldn't show it as it stands. Members can differ in their site and coverage, and their own records have the known errors."], "members": [{"member": "bare monoclinic HfO₂(001)", "note": "2p3/2 of Si in SiMe3(NMe2), bonded to N and 3 C; its own record has a doubt; its sort is unchecked against measurements", "r²SCAN": 106.53, "HSE06": 106.58, "PBEsol": 106.46}, {"member": "fluorinated monoclinic HfO₂(001), with 7.6 bridging F per nm²", "note": "2p3/2 of Si in SiMe3(NMe2), bonded to N and 3 C; its sort is unchecked against measurements", "r²SCAN": 106.33, "HSE06": 106.39, "PBEsol": 106.29}], "agreement": {"margin": 0.1, "all methods": {"on_each_member's_sign": {"agree": 2, "disagree": 0}, "on_each_pair's_order": {"agree": 1, "disagree": 0}}, "HSE06 against r²SCAN": {"on_each_member's_sign": {"agree": 2, "disagree": 0}, "on_each_pair's_order": {"agree": 1, "disagree": 0}, "mean_difference": 0.055, "mean_absolute_difference_as_percent_of_the_mean_size": 0.1, "mean_absolute_difference_in_changes_between_members_as_percent_of_their_mean_size": 5.0}, "PBEsol against r²SCAN": {"on_each_member's_sign": {"agree": 2, "disagree": 0}, "on_each_pair's_order": {"agree": 1, "disagree": 0}, "mean_difference": -0.055, "mean_absolute_difference_as_percent_of_the_mean_size": 0.1, "mean_absolute_difference_in_changes_between_members_as_percent_of_their_mean_size": 15.0}}}, {"quantity": "shift from free SiMe3(NMe2)'s Si bonded to N and 3 C, in eV", "methods_and_checks": ["Plane-wave PAW DFT in VASP 6.6.1, as the difference of total energies with and without a core hole, corrected on a surface for the hole's periodic images. Each functional takes the same structure, which r²SCAN+rVV10 in our DFT code relaxed, mostly from a learned potential's proposal. Each element's binding energies are tied to one measured line, so the functionals' agreement on their size shows little, and it's their changes between members that test them. The runs have a frozen core, and on our test molecules r²SCAN's 2p shifts of Al, Si, P and S were on average 6 to 7% larger than all-electron PySCF's, by up to 0.6 eV, and some metals' were off by as large a share or more. A small shift whose initial- and final-state parts nearly cancel can be off by a larger one. A member with unlike atoms of an element gives the sort that its note names. Unless the quantity names an element, that atom can be of another element from one member to the next, as the one that binds comes first. Outside metals each face has its own zero, its vacuum level, so a change of binding energy between faces includes that of their potentials, and spectra wouldn't show it as it stands. Members can differ in their site and coverage, and their own records have the known errors."], "members": [{"member": "bare monoclinic HfO₂(001)", "note": "2p3/2 of Si in SiMe3(NMe2), bonded to N and 3 C; counted from free SiMe3(NMe2)'s Si bonded to N and 3 C; its own record has a doubt; its sort is unchecked against measurements", "r²SCAN": 0.68, "HSE06": 0.71, "PBEsol": 0.6}, {"member": "fluorinated monoclinic HfO₂(001), with 7.6 bridging F per nm²", "note": "2p3/2 of Si in SiMe3(NMe2), bonded to N and 3 C; counted from free SiMe3(NMe2)'s Si bonded to N and 3 C; its sort is unchecked against measurements", "r²SCAN": 0.47, "HSE06": 0.51, "PBEsol": 0.43}], "agreement": {"margin": 0.1, "all methods": {"on_each_member's_sign": {"agree": 2, "disagree": 0}, "on_each_pair's_order": {"agree": 1, "disagree": 0}}, "HSE06 against r²SCAN": {"on_each_member's_sign": {"agree": 2, "disagree": 0}, "on_each_pair's_order": {"agree": 1, "disagree": 0}, "mean_difference": 0.035, "mean_absolute_difference_as_percent_of_the_mean_size": 6.1, "mean_absolute_difference_in_changes_between_members_as_percent_of_their_mean_size": 4.8}, "PBEsol against r²SCAN": {"on_each_member's_sign": {"agree": 2, "disagree": 0}, "on_each_pair's_order": {"agree": 1, "disagree": 0}, "mean_difference": -0.06, "mean_absolute_difference_as_percent_of_the_mean_size": 10.4, "mean_absolute_difference_in_changes_between_members_as_percent_of_their_mean_size": 19.0}}}, {"quantity": "N 1s binding energy from the clean face's vacuum level, in eV", "methods_and_checks": ["Plane-wave PAW DFT in VASP 6.6.1, as the difference of total energies with and without a core hole, corrected on a surface for the hole's periodic images. Each functional takes the same structure, which r²SCAN+rVV10 in our DFT code relaxed, mostly from a learned potential's proposal. Each element's binding energies are tied to one measured line, so the functionals' agreement on their size shows little, and it's their changes between members that test them. The runs have a frozen core, and on our test molecules r²SCAN's 2p shifts of Al, Si, P and S were on average 6 to 7% larger than all-electron PySCF's, by up to 0.6 eV, and some metals' were off by as large a share or more. A small shift whose initial- and final-state parts nearly cancel can be off by a larger one. A member with unlike atoms of an element gives the sort that its note names. Unless the quantity names an element, that atom can be of another element from one member to the next, as the one that binds comes first. Outside metals each face has its own zero, its vacuum level, so a change of binding energy between faces includes that of their potentials, and spectra wouldn't show it as it stands. Members can differ in their site and coverage, and their own records have the known errors."], "members": [{"member": "bare monoclinic HfO₂(001)", "note": "1s of N in SiMe3(NMe2), bonded to 2 C and Si, and to Hf of the surface; its own record has a doubt; its sort is unchecked against measurements", "r²SCAN": 405.02, "HSE06": 405.13, "PBEsol": 405.11}, {"member": "fluorinated monoclinic HfO₂(001), with 7.6 bridging F per nm²", "note": "1s of N in SiMe3(NMe2), bonded to 2 C and Si, and to Hf of the surface; its sort is unchecked against measurements", "r²SCAN": 404.64, "HSE06": 404.75, "PBEsol": 404.74}], "agreement": {"margin": 0.1, "all methods": {"on_each_member's_sign": {"agree": 2, "disagree": 0}, "on_each_pair's_order": {"agree": 1, "disagree": 0}}, "HSE06 against r²SCAN": {"on_each_member's_sign": {"agree": 2, "disagree": 0}, "on_each_pair's_order": {"agree": 1, "disagree": 0}, "mean_difference": 0.11, "mean_absolute_difference_as_percent_of_the_mean_size": 0.0, "mean_absolute_difference_in_changes_between_members_as_percent_of_their_mean_size": 0.0}, "PBEsol against r²SCAN": {"on_each_member's_sign": {"agree": 2, "disagree": 0}, "on_each_pair's_order": {"agree": 1, "disagree": 0}, "mean_difference": 0.095, "mean_absolute_difference_as_percent_of_the_mean_size": 0.0, "mean_absolute_difference_in_changes_between_members_as_percent_of_their_mean_size": 2.6}}}, {"quantity": "shift from free SiMe3(NMe2)'s N bonded to 2 C and Si, in eV", "methods_and_checks": ["Plane-wave PAW DFT in VASP 6.6.1, as the difference of total energies with and without a core hole, corrected on a surface for the hole's periodic images. Each functional takes the same structure, which r²SCAN+rVV10 in our DFT code relaxed, mostly from a learned potential's proposal. Each element's binding energies are tied to one measured line, so the functionals' agreement on their size shows little, and it's their changes between members that test them. The runs have a frozen core, and on our test molecules r²SCAN's 2p shifts of Al, Si, P and S were on average 6 to 7% larger than all-electron PySCF's, by up to 0.6 eV, and some metals' were off by as large a share or more. A small shift whose initial- and final-state parts nearly cancel can be off by a larger one. A member with unlike atoms of an element gives the sort that its note names. Unless the quantity names an element, that atom can be of another element from one member to the next, as the one that binds comes first. Outside metals each face has its own zero, its vacuum level, so a change of binding energy between faces includes that of their potentials, and spectra wouldn't show it as it stands. Members can differ in their site and coverage, and their own records have the known errors."], "members": [{"member": "bare monoclinic HfO₂(001)", "note": "1s of N in SiMe3(NMe2), bonded to 2 C and Si, and to Hf of the surface; counted from free SiMe3(NMe2)'s N bonded to 2 C and Si; its own record has a doubt; its sort is unchecked against measurements", "r²SCAN": 1.28, "HSE06": 1.37, "PBEsol": 1.22}, {"member": "fluorinated monoclinic HfO₂(001), with 7.6 bridging F per nm²", "note": "1s of N in SiMe3(NMe2), bonded to 2 C and Si, and to Hf of the surface; counted from free SiMe3(NMe2)'s N bonded to 2 C and Si; its sort is unchecked against measurements", "r²SCAN": 0.9, "HSE06": 0.98, "PBEsol": 0.85}], "agreement": {"margin": 0.1, "all methods": {"on_each_member's_sign": {"agree": 2, "disagree": 0}, "on_each_pair's_order": {"agree": 1, "disagree": 0}}, "HSE06 against r²SCAN": {"on_each_member's_sign": {"agree": 2, "disagree": 0}, "on_each_pair's_order": {"agree": 1, "disagree": 0}, "mean_difference": 0.085, "mean_absolute_difference_as_percent_of_the_mean_size": 7.8, "mean_absolute_difference_in_changes_between_members_as_percent_of_their_mean_size": 2.6}, "PBEsol against r²SCAN": {"on_each_member's_sign": {"agree": 2, "disagree": 0}, "on_each_pair's_order": {"agree": 1, "disagree": 0}, "mean_difference": -0.055, "mean_absolute_difference_as_percent_of_the_mean_size": 5.0, "mean_absolute_difference_in_changes_between_members_as_percent_of_their_mean_size": 2.6}}}, {"quantity": "C 1s binding energy from the clean face's vacuum level, in eV", "methods_and_checks": ["Plane-wave PAW DFT in VASP 6.6.1, as the difference of total energies with and without a core hole, corrected on a surface for the hole's periodic images. Each functional takes the same structure, which r²SCAN+rVV10 in our DFT code relaxed, mostly from a learned potential's proposal. Each element's binding energies are tied to one measured line, so the functionals' agreement on their size shows little, and it's their changes between members that test them. The runs have a frozen core, and on our test molecules r²SCAN's 2p shifts of Al, Si, P and S were on average 6 to 7% larger than all-electron PySCF's, by up to 0.6 eV, and some metals' were off by as large a share or more. A small shift whose initial- and final-state parts nearly cancel can be off by a larger one. A member with unlike atoms of an element gives the sort that its note names. Unless the quantity names an element, that atom can be of another element from one member to the next, as the one that binds comes first. Outside metals each face has its own zero, its vacuum level, so a change of binding energy between faces includes that of their potentials, and spectra wouldn't show it as it stands. Members can differ in their site and coverage, and their own records have the known errors."], "members": [{"member": "bare monoclinic HfO₂(001)", "note": "1s of C in SiMe3(NMe2), bonded to 3 H and Si; its own record has a doubt; its sort is unchecked against measurements", "r²SCAN": 289.68, "HSE06": 289.73, "PBEsol": 289.67}, {"member": "fluorinated monoclinic HfO₂(001), with 7.6 bridging F per nm²", "note": "1s of C in SiMe3(NMe2), bonded to 3 H and N; its sort is unchecked against measurements", "r²SCAN": 290.91, "HSE06": 290.97, "PBEsol": 290.85}]}, {"quantity": "shift from free SiMe3(NMe2)'s C bonded to 3 H and Si, in eV", "methods_and_checks": ["Plane-wave PAW DFT in VASP 6.6.1, as the difference of total energies with and without a core hole, corrected on a surface for the hole's periodic images. Each functional takes the same structure, which r²SCAN+rVV10 in our DFT code relaxed, mostly from a learned potential's proposal. Each element's binding energies are tied to one measured line, so the functionals' agreement on their size shows little, and it's their changes between members that test them. The runs have a frozen core, and on our test molecules r²SCAN's 2p shifts of Al, Si, P and S were on average 6 to 7% larger than all-electron PySCF's, by up to 0.6 eV, and some metals' were off by as large a share or more. A small shift whose initial- and final-state parts nearly cancel can be off by a larger one. A member with unlike atoms of an element gives the sort that its note names. Unless the quantity names an element, that atom can be of another element from one member to the next, as the one that binds comes first. Outside metals each face has its own zero, its vacuum level, so a change of binding energy between faces includes that of their potentials, and spectra wouldn't show it as it stands. Members can differ in their site and coverage, and their own records have the known errors."], "members": [{"member": "bare monoclinic HfO₂(001)", "note": "1s of C in SiMe3(NMe2), bonded to 3 H and Si; counted from free SiMe3(NMe2)'s C bonded to 3 H and Si (the one at 289.62 eV in r²SCAN, 1.88 Å from its heavy neighbour); its own record has a doubt; its sort is unchecked against measurements. Of its like atoms that share a line, only the one with the hole gives the shift. They differ in the gas, so a step to another member can include a change of atom.", "r²SCAN": 0.06, "HSE06": 0.08, "PBEsol": -0.02}, {"member": "fluorinated monoclinic HfO₂(001), with 7.6 bridging F per nm²", "note": "1s of C in SiMe3(NMe2), bonded to 3 H and Si; counted from free SiMe3(NMe2)'s C bonded to 3 H and Si; its sort is unchecked against measurements", "r²SCAN": -0.04, "HSE06": -0.01, "PBEsol": -0.09}], "agreement": {"margin": 0.1, "all methods": {"on_each_member's_sign": {"agree": 0, "disagree": 0, "too_close_to_tell": 2}, "on_each_pair's_order": {"agree": 0, "disagree": 0, "too_close_to_tell": 1}}, "HSE06 against r²SCAN": {"on_each_member's_sign": {"agree": 0, "disagree": 0, "too_close_to_tell": 2}, "on_each_pair's_order": {"agree": 0, "disagree": 0, "too_close_to_tell": 1}, "mean_difference": 0.025, "mean_absolute_difference_as_percent_of_the_mean_size": null, "mean_absolute_difference_in_changes_between_members_as_percent_of_their_mean_size": null}, "PBEsol against r²SCAN": {"on_each_member's_sign": {"agree": 0, "disagree": 0, "too_close_to_tell": 2}, "on_each_pair's_order": {"agree": 0, "disagree": 0, "too_close_to_tell": 1}, "mean_difference": -0.065, "mean_absolute_difference_as_percent_of_the_mean_size": null, "mean_absolute_difference_in_changes_between_members_as_percent_of_their_mean_size": null}}}, {"quantity": "shift from free SiMe3(NMe2)'s C bonded to 3 H and N, in eV", "methods_and_checks": ["Plane-wave PAW DFT in VASP 6.6.1, as the difference of total energies with and without a core hole, corrected on a surface for the hole's periodic images. Each functional takes the same structure, which r²SCAN+rVV10 in our DFT code relaxed, mostly from a learned potential's proposal. Each element's binding energies are tied to one measured line, so the functionals' agreement on their size shows little, and it's their changes between members that test them. The runs have a frozen core, and on our test molecules r²SCAN's 2p shifts of Al, Si, P and S were on average 6 to 7% larger than all-electron PySCF's, by up to 0.6 eV, and some metals' were off by as large a share or more. A small shift whose initial- and final-state parts nearly cancel can be off by a larger one. A member with unlike atoms of an element gives the sort that its note names. Unless the quantity names an element, that atom can be of another element from one member to the next, as the one that binds comes first. Outside metals each face has its own zero, its vacuum level, so a change of binding energy between faces includes that of their potentials, and spectra wouldn't show it as it stands. Members can differ in their site and coverage, and their own records have the known errors."], "members": [{"member": "bare monoclinic HfO₂(001)", "note": "1s of C in SiMe3(NMe2), bonded to 3 H and N; counted from free SiMe3(NMe2)'s C bonded to 3 H and N; its own record has a doubt; its sort is unchecked against measurements", "r²SCAN": 0.27, "HSE06": 0.31, "PBEsol": 0.2}, {"member": "fluorinated monoclinic HfO₂(001), with 7.6 bridging F per nm²", "note": "1s of C in SiMe3(NMe2), bonded to 3 H and N; counted from free SiMe3(NMe2)'s C bonded to 3 H and N; its sort is unchecked against measurements", "r²SCAN": -0.25, "HSE06": -0.2, "PBEsol": -0.29}], "agreement": {"margin": 0.1, "all methods": {"on_each_member's_sign": {"agree": 2, "disagree": 0}, "on_each_pair's_order": {"agree": 1, "disagree": 0}}, "HSE06 against r²SCAN": {"on_each_member's_sign": {"agree": 2, "disagree": 0}, "on_each_pair's_order": {"agree": 1, "disagree": 0}, "mean_difference": 0.045, "mean_absolute_difference_as_percent_of_the_mean_size": 17.3, "mean_absolute_difference_in_changes_between_members_as_percent_of_their_mean_size": 1.9}, "PBEsol against r²SCAN": {"on_each_member's_sign": {"agree": 2, "disagree": 0}, "on_each_pair's_order": {"agree": 1, "disagree": 0}, "mean_difference": -0.055, "mean_absolute_difference_as_percent_of_the_mean_size": 21.2, "mean_absolute_difference_in_changes_between_members_as_percent_of_their_mean_size": 5.8}}}, {"quantity": "shift from the substrate's own line, of a surface atom that the species has changed, in eV", "methods_and_checks": ["Plane-wave PAW DFT in VASP 6.6.1, as the difference of total energies with and without a core hole, corrected on a surface for the hole's periodic images. Each functional takes the same structure, which r²SCAN+rVV10 in our DFT code relaxed, mostly from a learned potential's proposal. Each element's binding energies are tied to one measured line, so the functionals' agreement on their size shows little, and it's their changes between members that test them. The runs have a frozen core, and on our test molecules r²SCAN's 2p shifts of Al, Si, P and S were on average 6 to 7% larger than all-electron PySCF's, by up to 0.6 eV, and some metals' were off by as large a share or more. A small shift whose initial- and final-state parts nearly cancel can be off by a larger one. A member with unlike atoms of an element gives the sort that its note names. Unless the quantity names an element, that atom can be of another element from one member to the next, as the one that binds comes first. Outside metals each face has its own zero, its vacuum level, so a change of binding energy between faces includes that of their potentials, and spectra wouldn't show it as it stands. Members can differ in their site and coverage, and their own records have the known errors."], "members": [{"member": "bare monoclinic HfO₂(001)", "note": "4f7/2 of surface Hf bonded to 4 O, and to N of the species; its own record has a doubt; its sort is unchecked against measurements", "r²SCAN": 0.03, "HSE06": 0.06, "PBEsol": 0.04}, {"member": "fluorinated monoclinic HfO₂(001), with 7.6 bridging F per nm²", "note": "4f7/2 of surface Hf bonded to 4 O and 2 F, and to N of the species; its sort is unchecked against measurements", "r²SCAN": 0.09, "HSE06": 0.11, "PBEsol": 0.09}], "agreement": {"margin": 0.1, "all methods": {"on_each_member's_sign": {"agree": 0, "disagree": 0, "too_close_to_tell": 2}, "on_each_pair's_order": {"agree": 0, "disagree": 0, "too_close_to_tell": 1}}, "HSE06 against r²SCAN": {"on_each_member's_sign": {"agree": 0, "disagree": 0, "too_close_to_tell": 2}, "on_each_pair's_order": {"agree": 0, "disagree": 0, "too_close_to_tell": 1}, "mean_difference": 0.025, "mean_absolute_difference_as_percent_of_the_mean_size": null, "mean_absolute_difference_in_changes_between_members_as_percent_of_their_mean_size": null}, "PBEsol against r²SCAN": {"on_each_member's_sign": {"agree": 0, "disagree": 0, "too_close_to_tell": 2}, "on_each_pair's_order": {"agree": 0, "disagree": 0, "too_close_to_tell": 1}, "mean_difference": 0.005, "mean_absolute_difference_as_percent_of_the_mean_size": null, "mean_absolute_difference_in_changes_between_members_as_percent_of_their_mean_size": null}}}]}